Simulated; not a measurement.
{"material": "amorphous P₀.₇Ge₀.₃O₁.₄₃N₀.₆₁ on GaN", "family": "amorphous insulators on GaN and silicon carbide", "design": {"channel": "GaN", "host": "P", "guest": "Ge", "share": 0.3, "nitrogen": 0.3}, "what": "one periodic stack of amorphous P₀.₇Ge₀.₃O₁.₄₃N₀.₆₁ and GaN(0001), with two interfaces", "formula": "Ga120Ge12H18N146O64P28", "method": "Quenched from the melt with the learned potential PET-MAD, and partly relaxed in r²SCAN with the channel's inner planes held. The barriers use this stack's line-up, HSE06 edges for the channel, and dielectric-dependent PBE0 edges for the vibrating glass. The channel is two mirrored halves, whose backs are capped with hydrogen and face each other across a gap.", "check_against_measurements": {"summary": "Barriers for holes were compared with 18 photoemission values from three groups, mostly of simple oxides on GaN. A change of insulator within one group's values was 0.63 eV off, against 1.03 eV for predicting no change, but among the metal oxides alone it was hardly better than predicting no change. Barriers for electrons failed the same check (1.6 eV off, no better than no change), and oxynitrides, the interface's own dipole and the other properties are unchecked.", "properties": {"barrier for holes": {"bar": "missed, with an error in a change of 0.63 eV, where 0.5 was allowed and predicting no change gives 1.03", "least_change_taken_as_resolved": "0.65 eV"}}, "failed": {"barrier for electrons": "an error in a change of 1.63 eV, against a bar of 0.50 and 1.60 for predicting no change"}}, "known_limit": "Against 12 measured cases on GaN and SiC, ten of this method's conduction edges were within about 0.8 eV, as often high as low. MgO's was about 3 eV too low, and that of an oxide of Al and Ti 1.5 eV too high. So a change in the barrier for electrons between insulators was no better than predicting none.", "caveats": ["By our own rule, a cell is partly crystallised if its cations' strongest Bragg peak is over half a perfect crystal's. Glassy ones have 0.15 to 0.4 of it, and some lie between.", "The hybrid's gaps of these glasses can miss those of real films by about 2 eV either way. Silica's is 9.9 eV against a measured 8.9 (Afanas'ev and Stesmans, 2000), and MgO's barriers on GaN are 2.3 eV for holes and 0.1 for electrons, against a measured 1.2 and 2.8 (Supardan and colleagues, 2019)."], "quench_ps": 13.8, "partly_crystallised": false, "strongest_bragg_peak_of_the_cations": 0.287, "barriers_ev": {"electrons": 3.44, "holes": 0.02}, "r2scan_gap_at_one_k_point_ev": 0.439, "largest_force_left_ev_angstrom": 0.137, "structure_from_learned_potential": {"lattice_angstrom": [[9.567, 5.524, 0.0], [-9.567, 5.524, 0.0], [0.0, 0.0, 50.787]], "sites_fractional": [["Ga", 0.997, 0.5043, 0.5543], ["Ga", 0.1778, 0.8421, 0.554], ["Ga", 0.0062, 0.0055, 0.5544], ["Ga", 0.165, 0.335, 0.5505], ["Ga", 0.3303, 0.6629, 0.5554], ["Ga", 0.3399, 0.1681, 0.5507], ["Ga", 0.4939, 0.4931, 0.5528], ["Ga", 0.6674, 0.8311, 0.5494], ["Ga", 0.5065, 0.9937, 0.5536], ["Ga", 0.667, 0.3285, 0.5511], ["Ga", 0.8311, 0.6629, 0.552], ["Ga", 0.8362, 0.1688, 0.5506], ["N", 0.1668, 0.6701, 0.5419], ["N", 0.3439, 0.0037, 0.5397], ["N", 0.1712, 0.1681, 0.5398], ["N", 0.3325, 0.5007, 0.54], ["N", 0.4962, 0.8251, 0.5393], ["N", 0.5016, 0.3341, 0.5392], ["N", 0.6632, 0.66, 0.5402], ["N", 0.8402, 0.0011, 0.5401], ["N", 0.6664, 0.1601, 0.539], ["N", 0.8318, 0.4976, 0.5393], ["N", 0.0034, 0.8354, 0.5423], ["N", 0.9992, 0.3403, 0.5395], ["Ga", 0.1669, 0.667, 0.5024], ["Ga", 0.3353, 0.0003, 0.5012], ["Ga", 0.167, 0.1665, 0.5011], ["Ga", 0.3338, 0.5012, 0.5014], ["Ga", 0.4982, 0.832, 0.5012], ["Ga", 0.5003, 0.3338, 0.5009], ["Ga", 0.6659, 0.6648, 0.5012], ["Ga", 0.8352, 0.0007, 0.5012], ["Ga", 0.6657, 0.165, 0.501], ["Ga", 0.8336, 0.4994, 0.5011], ["Ga", 0.0011, 0.8341, 0.5022], ["Ga", 0.9995, 0.3351, 0.5011], ["N", 0.0, 0.5, 0.4887], ["N", 0.1667, 0.8333, 0.4887], ["N", 0.0, 0.0, 0.4887], ["N", 0.1667, 0.3333, 0.4887], ["N", 0.3333, 0.6667, 0.4887], ["N", 0.3333, 0.1667, 0.4887], ["N", 0.5, 0.5, 0.4887], ["N", 0.6667, 0.8333, 0.4887], ["N", 0.5, 0.0, 0.4887], ["N", 0.6667, 0.3333, 0.4887], ["N", 0.8333, 0.6667, 0.4887], ["N", 0.8333, 0.1667, 0.4887], ["Ga", 0.0, 0.5, 0.4502], ["Ga", 0.1667, 0.8333, 0.4502], ["Ga", 0.0, 0.0, 0.4502], ["Ga", 0.1667, 0.3333, 0.4502], ["Ga", 0.3333, 0.6667, 0.4502], ["Ga", 0.3333, 0.1667, 0.4502], ["Ga", 0.5, 0.5, 0.4502], ["Ga", 0.6667, 0.8333, 0.4502], ["Ga", 0.5, 0.0, 0.4502], ["Ga", 0.6667, 0.3333, 0.4502], ["Ga", 0.8333, 0.6667, 0.4502], ["Ga", 0.8333, 0.1667, 0.4502], ["N", 0.1667, 0.6667, 0.4376], ["N", 0.3333, 1.0, 0.4376], ["N", 0.1667, 0.1667, 0.4376], ["N", 0.3333, 0.5, 0.4376], ["N", 0.5, 0.8333, 0.4376], ["N", 0.5, 0.3333, 0.4376], ["N", 0.6667, 0.6667, 0.4376], ["N", 0.8333, 1.0, 0.4376], ["N", 0.6667, 0.1667, 0.4376], ["N", 0.8333, 0.5, 0.4376], ["N", 0.0, 0.8333, 0.4376], ["N", 1.0, 0.3333, 0.4376], ["Ga", 0.1667, 0.6667, 0.399], ["Ga", 0.3333, 1.0, 0.399], ["Ga", 0.1667, 0.1667, 0.399], ["Ga", 0.3333, 0.5, 0.399], ["Ga", 0.5, 0.8333, 0.399], ["Ga", 0.5, 0.3333, 0.399], ["Ga", 0.6667, 0.6667, 0.399], ["Ga", 0.8333, 1.0, 0.399], ["Ga", 0.6667, 0.1667, 0.399], ["Ga", 0.8333, 0.5, 0.399], ["Ga", 0.0, 0.8333, 0.399], ["Ga", 1.0, 0.3333, 0.399], ["N", 0.0, 0.5, 0.3864], ["N", 0.1667, 0.8333, 0.3864], ["N", 0.0, 0.0, 0.3864], ["N", 0.1667, 0.3333, 0.3864], ["N", 0.3333, 0.6667, 0.3864], ["N", 0.3333, 0.1667, 0.3864], ["N", 0.5, 0.5, 0.3864], ["N", 0.6667, 0.8333, 0.3864], ["N", 0.5, 0.0, 0.3864], ["N", 0.6667, 0.3333, 0.3864], ["N", 0.8333, 0.6667, 0.3864], ["N", 0.8333, 0.1667, 0.3864], ["Ga", 0.0, 0.5, 0.3479], ["Ga", 0.1667, 0.8333, 0.3479], ["Ga", 0.0, 0.0, 0.3479], ["Ga", 0.1667, 0.3333, 0.3479], ["Ga", 0.3333, 0.6667, 0.3479], ["Ga", 0.3333, 0.1667, 0.3479], ["Ga", 0.5, 0.5, 0.3479], ["Ga", 0.6667, 0.8333, 0.3479], ["Ga", 0.5, 0.0, 0.3479], ["Ga", 0.6667, 0.3333, 0.3479], ["Ga", 0.8333, 0.6667, 0.3479], ["Ga", 0.8333, 0.1667, 0.3479], ["N", 0.1667, 0.6667, 0.3353], ["N", 0.3333, 1.0, 0.3353], ["N", 0.1667, 0.1667, 0.3353], ["N", 0.3333, 0.5, 0.3353], ["N", 0.5, 0.8333, 0.3353], ["N", 0.5, 0.3333, 0.3353], ["N", 0.6667, 0.6667, 0.3353], ["N", 0.8333, 1.0, 0.3353], ["N", 0.6667, 0.1667, 0.3353], ["N", 0.8333, 0.5, 0.3353], ["N", 0.0, 0.8333, 0.3353], ["N", 1.0, 0.3333, 0.3353], ["H", 0.3333, 1.0, 0.3152], ["H", 0.1667, 0.1667, 0.3152], ["H", 0.3333, 0.5, 0.3152], ["H", 0.5, 0.8333, 0.3152], ["H", 0.6667, 0.6667, 0.3152], ["H", 0.6667, 0.1667, 0.3152], ["H", 0.8333, 0.5, 0.3152], ["H", 0.0, 0.8333, 0.3152], ["H", 1.0, 0.3333, 0.3152], ["Ga", 0.9976, 0.5041, 0.0024], ["Ga", 0.1688, 0.8374, 0.0008], ["Ga", 0.001, 0.9983, 0.0015], ["Ga", 0.162, 0.3333, 0.0031], ["Ga", 0.3341, 0.6683, 0.0009], ["Ga", 0.3347, 0.1733, 0.9992], ["Ga", 0.5039, 0.509, 0.0014], ["Ga", 0.6698, 0.8366, 0.0006], ["Ga", 0.5104, 0.0028, 0.9988], ["Ga", 0.6681, 0.3362, 0.9989], ["Ga", 0.8283, 0.6699, 0.9999], ["Ga", 0.8353, 0.1667, 0.0001], ["N", 0.1685, 0.6704, 0.0138], ["N", 0.3403, 0.0061, 0.0102], ["N", 0.168, 0.1689, 0.0137], ["N", 0.3303, 0.4998, 0.0125], ["N", 0.5004, 0.8337, 0.0125], ["N", 0.5019, 0.3383, 0.0115], ["N", 0.6689, 0.6727, 0.0149], ["N", 0.8364, 0.002, 0.0135], ["N", 0.6702, 0.1706, 0.0124], ["N", 0.8303, 0.5037, 0.0125], ["N", 1.0, 0.8304, 0.0128], ["N", 0.9966, 0.3358, 0.0133], ["Ga", 0.1672, 0.6674, 0.0517], ["Ga", 0.335, 0.0011, 0.0504], ["Ga", 0.1671, 0.1664, 0.0517], ["Ga", 0.3334, 0.5004, 0.0515], ["Ga", 0.5005, 0.8336, 0.0511], ["Ga", 0.5007, 0.334, 0.0507], ["Ga", 0.6677, 0.6681, 0.0521], ["Ga", 0.8335, 1.0, 0.0515], ["Ga", 0.6672, 0.1674, 0.0508], ["Ga", 0.8321, 0.5006, 0.0511], ["Ga", 0.9995, 0.8321, 0.0513], ["Ga", 0.9987, 0.333, 0.0518], ["N", 0.0, 0.5, 0.0637], ["N", 0.1667, 0.8333, 0.0637], ["N", 0.0, 0.0, 0.0637], ["N", 0.1667, 0.3333, 0.0637], ["N", 0.3333, 0.6667, 0.0637], ["N", 0.3333, 0.1667, 0.0637], ["N", 0.5, 0.5, 0.0637], ["N", 0.6667, 0.8333, 0.0637], ["N", 0.5, 0.0, 0.0637], ["N", 0.6667, 0.3333, 0.0637], ["N", 0.8333, 0.6667, 0.0637], ["N", 0.8333, 0.1667, 0.0637], ["Ga", 0.0, 0.5, 0.1023], ["Ga", 0.1667, 0.8333, 0.1023], ["Ga", 0.0, 0.0, 0.1023], ["Ga", 0.1667, 0.3333, 0.1023], ["Ga", 0.3333, 0.6667, 0.1023], ["Ga", 0.3333, 0.1667, 0.1023], ["Ga", 0.5, 0.5, 0.1023], ["Ga", 0.6667, 0.8333, 0.1023], ["Ga", 0.5, 0.0, 0.1023], ["Ga", 0.6667, 0.3333, 0.1023], ["Ga", 0.8333, 0.6667, 0.1023], ["Ga", 0.8333, 0.1667, 0.1023], ["N", 0.1667, 0.6667, 0.1149], ["N", 0.3333, 1.0, 0.1149], ["N", 0.1667, 0.1667, 0.1149], ["N", 0.3333, 0.5, 0.1149], ["N", 0.5, 0.8333, 0.1149], ["N", 0.5, 0.3333, 0.1149], ["N", 0.6667, 0.6667, 0.1149], ["N", 0.8333, 1.0, 0.1149], ["N", 0.6667, 0.1667, 0.1149], ["N", 0.8333, 0.5, 0.1149], ["N", 0.0, 0.8333, 0.1149], ["N", 1.0, 0.3333, 0.1149], ["Ga", 0.1667, 0.6667, 0.1534], ["Ga", 0.3333, 1.0, 0.1534], ["Ga", 0.1667, 0.1667, 0.1534], ["Ga", 0.3333, 0.5, 0.1534], ["Ga", 0.5, 0.8333, 0.1534], ["Ga", 0.5, 0.3333, 0.1534], ["Ga", 0.6667, 0.6667, 0.1534], ["Ga", 0.8333, 1.0, 0.1534], ["Ga", 0.6667, 0.1667, 0.1534], ["Ga", 0.8333, 0.5, 0.1534], ["Ga", 0.0, 0.8333, 0.1534], ["Ga", 1.0, 0.3333, 0.1534], ["N", 0.0, 0.5, 0.166], ["N", 0.1667, 0.8333, 0.166], ["N", 0.0, 0.0, 0.166], ["N", 0.1667, 0.3333, 0.166], ["N", 0.3333, 0.6667, 0.166], ["N", 0.3333, 0.1667, 0.166], ["N", 0.5, 0.5, 0.166], ["N", 0.6667, 0.8333, 0.166], ["N", 0.5, 0.0, 0.166], ["N", 0.6667, 0.3333, 0.166], ["N", 0.8333, 0.6667, 0.166], ["N", 0.8333, 0.1667, 0.166], ["Ga", 0.0, 0.5, 0.2046], ["Ga", 0.1667, 0.8333, 0.2046], ["Ga", 0.0, 0.0, 0.2046], ["Ga", 0.1667, 0.3333, 0.2046], ["Ga", 0.3333, 0.6667, 0.2046], ["Ga", 0.3333, 0.1667, 0.2046], ["Ga", 0.5, 0.5, 0.2046], ["Ga", 0.6667, 0.8333, 0.2046], ["Ga", 0.5, 0.0, 0.2046], ["Ga", 0.6667, 0.3333, 0.2046], ["Ga", 0.8333, 0.6667, 0.2046], ["Ga", 0.8333, 0.1667, 0.2046], ["N", 0.1667, 0.6667, 0.2172], ["N", 0.3333, 1.0, 0.2172], ["N", 0.1667, 0.1667, 0.2172], ["N", 0.3333, 0.5, 0.2172], ["N", 0.5, 0.8333, 0.2172], ["N", 0.5, 0.3333, 0.2172], ["N", 0.6667, 0.6667, 0.2172], ["N", 0.8333, 1.0, 0.2172], ["N", 0.6667, 0.1667, 0.2172], ["N", 0.8333, 0.5, 0.2172], ["N", 0.0, 0.8333, 0.2172], ["N", 1.0, 0.3333, 0.2172], ["H", 0.3333, 1.0, 0.2372], ["H", 0.1667, 0.1667, 0.2372], ["H", 0.3333, 0.5, 0.2372], ["H", 0.5, 0.8333, 0.2372], ["H", 0.6667, 0.6667, 0.2372], ["H", 0.6667, 0.1667, 0.2372], ["H", 0.8333, 0.5, 0.2372], ["H", 0.0, 0.8333, 0.2372], ["H", 1.0, 0.3333, 0.2372], ["O", 0.9791, 0.706, 0.6221], ["P", 0.6984, 0.3973, 0.8563], ["O", 0.8126, 0.1566, 0.5864], ["N", 0.7497, 0.1475, 0.8354], ["P", 0.4899, 0.4975, 0.915], ["N", 0.6221, 0.2154, 0.7851], ["O", 0.5972, 0.5729, 0.7247], ["O", 0.0176, 0.3129, 0.8505], ["O", 0.326, 0.169, 0.5922], ["O", 0.9219, 0.0468, 0.7486], ["O", 0.3045, 0.6743, 0.9639], ["P", 0.0585, 0.1134, 0.767], ["O", 0.6878, 0.3339, 0.9636], ["P", 0.9836, 0.2321, 0.9447], ["P", 0.2138, 0.8375, 0.7795], ["O", 0.7829, 0.6791, 0.9644], ["P", 0.1749, 0.6797, 0.9557], ["P", 0.3208, 0.5983, 0.6786], ["N", 0.7049, 0.0114, 0.9193], ["O", 0.8516, 0.7066, 0.81], ["O", 0.0507, 0.6214, 0.6635], ["Ge", 0.4415, 0.1165, 0.7954], ["P", 0.238, 0.5611, 0.7234], ["P", 0.3748, 0.3171, 0.6092], ["O", 0.5949, 0.6297, 0.8078], ["O", 0.6427, 0.381, 0.7376], ["O", 0.2733, 0.6011, 0.5897], ["N", 0.6811, 0.5078, 0.839], ["O", 0.6177, 0.2741, 0.5844], ["O", 0.045, 0.9926, 0.9669], ["O", 0.9648, 0.1789, 0.6251], ["O", 0.162, 0.9751, 0.6327], ["O", 0.2725, 0.7588, 0.7967], ["N", 0.0056, 0.6683, 0.7126], ["P", 0.5182, 0.4085, 0.7296], ["Ge", 0.7363, 0.3887, 0.7661], ["N", 0.2315, 0.2724, 0.6241], ["O", 0.8571, 0.4958, 0.925], ["N", 0.0594, 0.0454, 0.5933], ["O", 0.8021, 0.6255, 0.5876], ["O", 0.4807, 0.6877, 0.686], ["P", 0.8056, 0.1385, 0.6162], ["O", 0.1003, 0.8421, 0.7949], ["N", 0.6253, 0.6508, 0.9231], ["N", 0.9771, 0.3485, 0.9289], ["O", 0.1727, 0.8524, 0.6777], ["P", 0.7537, 0.9426, 0.7534], ["O", 0.712, 0.8652, 0.8301], ["O", 0.3256, 0.2068, 0.963], ["O", 0.0946, 0.2939, 0.5845], ["P", 0.8719, 0.2677, 0.8543], ["O", 0.8518, 0.3113, 0.7706], ["O", 0.6675, 0.8291, 0.5853], ["P", 0.6958, 0.9952, 0.9498], ["Ge", 0.5492, 0.7023, 0.7194], ["N", 0.4535, 0.9895, 0.8198], ["Ge", 0.6917, 0.6368, 0.8769], ["N", 0.2958, 0.8107, 0.6295], ["O", 0.683, 0.4843, 0.7877], ["O", 0.4355, 0.3958, 0.7556], ["N", 0.547, 0.0055, 0.8796], ["O", 0.125, 0.6308, 0.9259], ["O", 0.1133, 0.2872, 0.9661], ["P", 0.9922, 0.68, 0.7425], ["N", 0.0281, 0.5431, 0.9661], ["N", 0.6891, 0.8516, 0.962], ["O", 0.6381, 0.2043, 0.9149], ["P", 0.5983, 0.8742, 0.6062], ["O", 0.4947, 0.3395, 0.6269], ["O", 0.7718, 0.2429, 0.6292], ["O", 0.5333, 0.3844, 0.9251], ["P", 0.183, 0.015, 0.6033], ["P", 0.9821, 0.4873, 0.9357], ["Ge", 0.1323, 0.7919, 0.643], ["P", 0.405, 0.8219, 0.8163], ["O", 0.9041, 0.5489, 0.7585], ["N", 0.6946, 0.037, 0.7641], ["N", 0.4866, 0.9172, 0.5903], ["O", 0.5767, 0.0056, 0.9642], ["O", 0.9603, 0.5193, 0.5905], ["N", 0.705, 0.986, 0.6258], ["O", 0.7106, 0.4554, 0.8839], ["P", 0.6671, 0.0978, 0.8991], ["O", 0.5053, 0.7432, 0.6229], ["N", 0.241, 0.6696, 0.6987], ["N", 0.2711, 0.5532, 0.6506], ["N", 0.8458, 0.1329, 0.9626], ["O", 0.5067, 0.5106, 0.8844], ["O", 0.0434, 0.1551, 0.9274], ["P", 0.1124, 0.7008, 0.6896], ["O", 0.4377, 0.321, 0.7076], ["O", 0.8109, 0.2088, 0.883], ["O", 0.4208, 0.4283, 0.5876], ["O", 0.5123, 0.8009, 0.7971], ["Ge", 0.9244, 0.8336, 0.7843], ["N", 0.2349, 0.9179, 0.5897], ["P", 0.7025, 0.5756, 0.8112], ["O", 0.3844, 0.6434, 0.7372], ["Ge", 0.6735, 0.3593, 0.9304], ["O", 0.943, 0.7847, 0.7512], ["N", 0.3636, 0.2151, 0.803], ["O", 0.7841, 0.1265, 0.8095], ["Ge", 0.5679, 0.0745, 0.848], ["O", 0.0037, 0.0118, 0.7919], ["O", 0.3467, 0.4448, 0.9249], ["Ge", 0.6183, 0.2676, 0.6183], ["P", 0.3909, 0.9525, 0.6108], ["O", 0.2645, 0.4734, 0.7004], ["O", 0.524, 0.5903, 0.969], ["O", 0.8414, 0.3986, 0.851], ["Ge", 0.1587, 0.1508, 0.9526], ["O", 0.1724, 0.0887, 0.754], ["N", 0.6881, 0.8653, 0.7272], ["O", 0.1505, 0.747, 0.7544], ["O", 0.1164, 0.4912, 0.7401], ["Ge", 0.3191, 0.6582, 0.6218], ["P", 0.7371, 0.1657, 0.7818], ["P", 0.6579, 0.6926, 0.9529], ["O", 0.7658, 0.4617, 0.6248], ["N", 0.4724, 0.0889, 0.627], ["Ge", 0.2981, 0.2619, 0.7753], ["O", 0.3405, 0.9739, 0.7712], ["P", 0.8749, 0.5714, 0.6063], ["P", 0.0923, 0.2039, 0.6072], ["N", 0.1369, 0.2703, 0.7765], ["P", 0.6503, 0.7975, 0.805], ["O", 0.5774, 0.2475, 0.8516], ["O", 0.3826, 0.7481, 0.8411], ["O", 0.1844, 0.8172, 0.9635], ["N", 0.7472, 0.8355, 0.7782]]}, "structure_after_r2scan": {"lattice_angstrom": [[9.567, 5.524, 0.0], [-9.567, 5.524, 0.0], [0.0, 0.0, 50.787]], "sites_fractional": [["Ga", 0.9971, 0.5049, 0.5544], ["Ga", 0.1758, 0.8417, 0.5537], ["Ga", 0.0057, 0.0053, 0.5545], ["Ga", 0.1651, 0.3354, 0.5509], ["Ga", 0.3299, 0.6637, 0.5551], ["Ga", 0.3399, 0.1677, 0.5513], ["Ga", 0.4934, 0.4928, 0.5531], ["Ga", 0.6667, 0.8314, 0.5495], ["Ga", 0.5054, 0.9937, 0.5538], ["Ga", 0.6667, 0.3285, 0.5513], ["Ga", 0.83, 0.6623, 0.5519], ["Ga", 0.836, 0.1693, 0.5508], ["N", 0.1661, 0.6704, 0.5415], ["N", 0.3435, 0.004, 0.5396], ["N", 0.1714, 0.1682, 0.5399], ["N", 0.3323, 0.5006, 0.54], ["N", 0.4963, 0.826, 0.5391], ["N", 0.501, 0.3339, 0.5393], ["N", 0.6624, 0.6603, 0.5401], ["N", 0.8398, 0.0014, 0.5401], ["N", 0.6662, 0.1602, 0.539], ["N", 0.8314, 0.4973, 0.5392], ["N", 0.0019, 0.8352, 0.542], ["N", 0.9993, 0.3406, 0.5395], ["Ga", 0.1666, 0.667, 0.5024], ["Ga", 0.3355, 0.0007, 0.5014], ["Ga", 0.1672, 0.1667, 0.5014], ["Ga", 0.3337, 0.5011, 0.5016], ["Ga", 0.4982, 0.8322, 0.5013], ["Ga", 0.5001, 0.3337, 0.5011], ["Ga", 0.6655, 0.6647, 0.5014], ["Ga", 0.8352, 0.0007, 0.5014], ["Ga", 0.6656, 0.1649, 0.5012], ["Ga", 0.8335, 0.4992, 0.5013], ["Ga", 0.0008, 0.8341, 0.5023], ["Ga", 0.9995, 0.3353, 0.5013], ["N", 0.0, 0.5, 0.4887], ["N", 0.1667, 0.8333, 0.4887], ["N", 0.0, 0.0, 0.4887], ["N", 0.1667, 0.3333, 0.4887], ["N", 0.3333, 0.6667, 0.4887], ["N", 0.3333, 0.1667, 0.4887], ["N", 0.5, 0.5, 0.4887], ["N", 0.6667, 0.8333, 0.4887], ["N", 0.5, 0.0, 0.4887], ["N", 0.6667, 0.3333, 0.4887], ["N", 0.8333, 0.6667, 0.4887], ["N", 0.8333, 0.1667, 0.4887], ["Ga", 0.0, 0.5, 0.4502], ["Ga", 0.1667, 0.8333, 0.4502], ["Ga", 0.0, 0.0, 0.4502], ["Ga", 0.1667, 0.3333, 0.4502], ["Ga", 0.3333, 0.6667, 0.4502], ["Ga", 0.3333, 0.1667, 0.4502], ["Ga", 0.5, 0.5, 0.4502], ["Ga", 0.6667, 0.8333, 0.4502], ["Ga", 0.5, 0.0, 0.4502], ["Ga", 0.6667, 0.3333, 0.4502], ["Ga", 0.8333, 0.6667, 0.4502], ["Ga", 0.8333, 0.1667, 0.4502], ["N", 0.1667, 0.6667, 0.4376], ["N", 0.3333, 1.0, 0.4376], ["N", 0.1667, 0.1667, 0.4376], ["N", 0.3333, 0.5, 0.4376], ["N", 0.5, 0.8333, 0.4376], ["N", 0.5, 0.3333, 0.4376], ["N", 0.6667, 0.6667, 0.4376], ["N", 0.8333, 1.0, 0.4376], ["N", 0.6667, 0.1667, 0.4376], ["N", 0.8333, 0.5, 0.4376], ["N", 0.0, 0.8333, 0.4376], ["N", 1.0, 0.3333, 0.4376], ["Ga", 0.1667, 0.6667, 0.399], ["Ga", 0.3333, 1.0, 0.399], ["Ga", 0.1667, 0.1667, 0.399], ["Ga", 0.3333, 0.5, 0.399], ["Ga", 0.5, 0.8333, 0.399], ["Ga", 0.5, 0.3333, 0.399], ["Ga", 0.6667, 0.6667, 0.399], ["Ga", 0.8333, 1.0, 0.399], ["Ga", 0.6667, 0.1667, 0.399], ["Ga", 0.8333, 0.5, 0.399], ["Ga", 0.0, 0.8333, 0.399], ["Ga", 1.0, 0.3333, 0.399], ["N", 0.0, 0.5, 0.3864], ["N", 0.1667, 0.8333, 0.3864], ["N", 0.0, 0.0, 0.3864], ["N", 0.1667, 0.3333, 0.3864], ["N", 0.3333, 0.6667, 0.3864], ["N", 0.3333, 0.1667, 0.3864], ["N", 0.5, 0.5, 0.3864], ["N", 0.6667, 0.8333, 0.3864], ["N", 0.5, 0.0, 0.3864], ["N", 0.6667, 0.3333, 0.3864], ["N", 0.8333, 0.6667, 0.3864], ["N", 0.8333, 0.1667, 0.3864], ["Ga", 0.0, 0.5, 0.3479], ["Ga", 0.1667, 0.8333, 0.3479], ["Ga", 0.0, 0.0, 0.3479], ["Ga", 0.1667, 0.3333, 0.3479], ["Ga", 0.3333, 0.6667, 0.3479], ["Ga", 0.3333, 0.1667, 0.3479], ["Ga", 0.5, 0.5, 0.3479], ["Ga", 0.6667, 0.8333, 0.3479], ["Ga", 0.5, 0.0, 0.3479], ["Ga", 0.6667, 0.3333, 0.3479], ["Ga", 0.8333, 0.6667, 0.3479], ["Ga", 0.8333, 0.1667, 0.3479], ["N", 0.1667, 0.6667, 0.3353], ["N", 0.3333, 1.0, 0.3353], ["N", 0.1667, 0.1667, 0.3353], ["N", 0.3333, 0.5, 0.3353], ["N", 0.5, 0.8333, 0.3353], ["N", 0.5, 0.3333, 0.3353], ["N", 0.6667, 0.6667, 0.3353], ["N", 0.8333, 1.0, 0.3353], ["N", 0.6667, 0.1667, 0.3353], ["N", 0.8333, 0.5, 0.3353], ["N", 0.0, 0.8333, 0.3353], ["N", 1.0, 0.3333, 0.3353], ["H", 0.3333, 1.0, 0.3152], ["H", 0.1667, 0.1667, 0.3152], ["H", 0.3333, 0.5, 0.3152], ["H", 0.5, 0.8333, 0.3152], ["H", 0.6667, 0.6667, 0.3152], ["H", 0.6667, 0.1667, 0.3152], ["H", 0.8333, 0.5, 0.3152], ["H", 0.0, 0.8333, 0.3152], ["H", 1.0, 0.3333, 0.3152], ["Ga", 0.9955, 0.5022, 0.002], ["Ga", 0.1683, 0.8368, 0.9995], ["Ga", 0.0098, 0.0061, 0.9975], ["Ga", 0.1591, 0.3313, 0.0029], ["Ga", 0.3334, 0.6652, 0.9999], ["Ga", 0.3328, 0.1729, 0.9997], ["Ga", 0.4985, 0.5028, 0.0025], ["Ga", 0.6696, 0.8337, 0.9997], ["Ga", 0.5098, 0.0007, 0.9982], ["Ga", 0.6667, 0.3328, 0.9988], ["Ga", 0.8233, 0.6662, 0.9988], ["Ga", 0.8333, 0.1628, 0.9993], ["N", 0.1678, 0.6695, 0.0132], ["N", 0.3394, 0.0042, 0.01], ["N", 0.1675, 0.1701, 0.0143], ["N", 0.3262, 0.4976, 0.0132], ["N", 0.4999, 0.8313, 0.0119], ["N", 0.5042, 0.3372, 0.0126], ["N", 0.6669, 0.6705, 0.0147], ["N", 0.8385, 0.9994, 0.0123], ["N", 0.6692, 0.1672, 0.0123], ["N", 0.8287, 0.5028, 0.0122], ["N", 0.9981, 0.8318, 0.0105], ["N", 0.9929, 0.3332, 0.013], ["Ga", 0.1673, 0.6675, 0.0512], ["Ga", 0.3349, 0.0008, 0.0501], ["Ga", 0.1664, 0.1663, 0.0517], ["Ga", 0.3323, 0.5001, 0.0516], ["Ga", 0.5003, 0.8332, 0.0507], ["Ga", 0.5011, 0.3337, 0.051], ["Ga", 0.6677, 0.6682, 0.0519], ["Ga", 0.8346, 0.9997, 0.0506], ["Ga", 0.6672, 0.1668, 0.0507], ["Ga", 0.8317, 0.5007, 0.0508], ["Ga", 0.999, 0.8331, 0.05], ["Ga", 0.9981, 0.3327, 0.0515], ["N", 0.0, 0.5, 0.0637], ["N", 0.1667, 0.8333, 0.0637], ["N", 0.0, 0.0, 0.0637], ["N", 0.1667, 0.3333, 0.0637], ["N", 0.3333, 0.6667, 0.0637], ["N", 0.3333, 0.1667, 0.0637], ["N", 0.5, 0.5, 0.0637], ["N", 0.6667, 0.8333, 0.0637], ["N", 0.5, 0.0, 0.0637], ["N", 0.6667, 0.3333, 0.0637], ["N", 0.8333, 0.6667, 0.0637], ["N", 0.8333, 0.1667, 0.0637], ["Ga", 0.0, 0.5, 0.1023], ["Ga", 0.1667, 0.8333, 0.1023], ["Ga", 0.0, 0.0, 0.1023], ["Ga", 0.1667, 0.3333, 0.1023], ["Ga", 0.3333, 0.6667, 0.1023], ["Ga", 0.3333, 0.1667, 0.1023], ["Ga", 0.5, 0.5, 0.1023], ["Ga", 0.6667, 0.8333, 0.1023], ["Ga", 0.5, 0.0, 0.1023], ["Ga", 0.6667, 0.3333, 0.1023], ["Ga", 0.8333, 0.6667, 0.1023], ["Ga", 0.8333, 0.1667, 0.1023], ["N", 0.1667, 0.6667, 0.1149], ["N", 0.3333, 1.0, 0.1149], ["N", 0.1667, 0.1667, 0.1149], ["N", 0.3333, 0.5, 0.1149], ["N", 0.5, 0.8333, 0.1149], ["N", 0.5, 0.3333, 0.1149], ["N", 0.6667, 0.6667, 0.1149], ["N", 0.8333, 1.0, 0.1149], ["N", 0.6667, 0.1667, 0.1149], ["N", 0.8333, 0.5, 0.1149], ["N", 0.0, 0.8333, 0.1149], ["N", 1.0, 0.3333, 0.1149], ["Ga", 0.1667, 0.6667, 0.1534], ["Ga", 0.3333, 1.0, 0.1534], ["Ga", 0.1667, 0.1667, 0.1534], ["Ga", 0.3333, 0.5, 0.1534], ["Ga", 0.5, 0.8333, 0.1534], ["Ga", 0.5, 0.3333, 0.1534], ["Ga", 0.6667, 0.6667, 0.1534], ["Ga", 0.8333, 1.0, 0.1534], ["Ga", 0.6667, 0.1667, 0.1534], ["Ga", 0.8333, 0.5, 0.1534], ["Ga", 0.0, 0.8333, 0.1534], ["Ga", 1.0, 0.3333, 0.1534], ["N", 0.0, 0.5, 0.166], ["N", 0.1667, 0.8333, 0.166], ["N", 0.0, 0.0, 0.166], ["N", 0.1667, 0.3333, 0.166], ["N", 0.3333, 0.6667, 0.166], ["N", 0.3333, 0.1667, 0.166], ["N", 0.5, 0.5, 0.166], ["N", 0.6667, 0.8333, 0.166], ["N", 0.5, 0.0, 0.166], ["N", 0.6667, 0.3333, 0.166], ["N", 0.8333, 0.6667, 0.166], ["N", 0.8333, 0.1667, 0.166], ["Ga", 0.0, 0.5, 0.2046], ["Ga", 0.1667, 0.8333, 0.2046], ["Ga", 0.0, 0.0, 0.2046], ["Ga", 0.1667, 0.3333, 0.2046], ["Ga", 0.3333, 0.6667, 0.2046], ["Ga", 0.3333, 0.1667, 0.2046], ["Ga", 0.5, 0.5, 0.2046], ["Ga", 0.6667, 0.8333, 0.2046], ["Ga", 0.5, 0.0, 0.2046], ["Ga", 0.6667, 0.3333, 0.2046], ["Ga", 0.8333, 0.6667, 0.2046], ["Ga", 0.8333, 0.1667, 0.2046], ["N", 0.1667, 0.6667, 0.2172], ["N", 0.3333, 1.0, 0.2172], ["N", 0.1667, 0.1667, 0.2172], ["N", 0.3333, 0.5, 0.2172], ["N", 0.5, 0.8333, 0.2172], ["N", 0.5, 0.3333, 0.2172], ["N", 0.6667, 0.6667, 0.2172], ["N", 0.8333, 1.0, 0.2172], ["N", 0.6667, 0.1667, 0.2172], ["N", 0.8333, 0.5, 0.2172], ["N", 0.0, 0.8333, 0.2172], ["N", 1.0, 0.3333, 0.2172], ["H", 0.3333, 1.0, 0.2372], ["H", 0.1667, 0.1667, 0.2372], ["H", 0.3333, 0.5, 0.2372], ["H", 0.5, 0.8333, 0.2372], ["H", 0.6667, 0.6667, 0.2372], ["H", 0.6667, 0.1667, 0.2372], ["H", 0.8333, 0.5, 0.2372], ["H", 0.0, 0.8333, 0.2372], ["H", 1.0, 0.3333, 0.2372], ["O", 0.9756, 0.7087, 0.621], ["P", 0.6638, 0.364, 0.8536], ["O", 0.8074, 0.153, 0.5863], ["N", 0.7239, 0.1195, 0.8326], ["P", 0.4675, 0.4528, 0.9168], ["N", 0.5879, 0.1762, 0.7822], ["O", 0.5682, 0.5348, 0.723], ["O", 0.9934, 0.299, 0.8452], ["O", 0.3238, 0.1675, 0.5923], ["O", 0.8897, 0.0046, 0.7458], ["O", 0.295, 0.6652, 0.963], ["P", 0.0257, 0.0739, 0.7644], ["O", 0.6929, 0.3171, 0.9638], ["P", 0.9821, 0.2288, 0.9444], ["P", 0.1776, 0.7994, 0.7795], ["O", 0.7529, 0.6507, 0.9636], ["P", 0.167, 0.6741, 0.9549], ["P", 0.2982, 0.5743, 0.6769], ["N", 0.7015, 0.0031, 0.9184], ["O", 0.8121, 0.6657, 0.808], ["O", 0.0397, 0.6139, 0.6615], ["Ge", 0.4098, 0.0804, 0.7939], ["P", 0.2087, 0.5268, 0.721], ["P", 0.372, 0.3144, 0.6093], ["O", 0.5552, 0.5911, 0.8042], ["O", 0.6076, 0.3371, 0.7347], ["O", 0.2696, 0.5992, 0.5888], ["N", 0.634, 0.4695, 0.8367], ["O", 0.6126, 0.2708, 0.5843], ["O", 0.0927, 0.0381, 0.9651], ["O", 0.9607, 0.1768, 0.6249], ["O", 0.1614, 0.9739, 0.6326], ["O", 0.2356, 0.7234, 0.7976], ["N", 0.9874, 0.6499, 0.7111], ["P", 0.4875, 0.3682, 0.7256], ["Ge", 0.7006, 0.3492, 0.7636], ["N", 0.228, 0.2703, 0.6236], ["O", 0.8469, 0.488, 0.9237], ["N", 0.0571, 0.0447, 0.5932], ["O", 0.7962, 0.6216, 0.5871], ["O", 0.4569, 0.6552, 0.6843], ["P", 0.8019, 0.1359, 0.6161], ["O", 0.0637, 0.8066, 0.7942], ["N", 0.5776, 0.6138, 0.9244], ["N", 0.9601, 0.3393, 0.9291], ["O", 0.1639, 0.8401, 0.6779], ["P", 0.7219, 0.9066, 0.7509], ["O", 0.6746, 0.8251, 0.8273], ["O", 0.3532, 0.2434, 0.9665], ["O", 0.0891, 0.2901, 0.5843], ["P", 0.8472, 0.2462, 0.8503], ["O", 0.8199, 0.2781, 0.7685], ["O", 0.6617, 0.8254, 0.5851], ["P", 0.6935, 0.9873, 0.9489], ["Ge", 0.5203, 0.6637, 0.7181], ["N", 0.4248, 0.9559, 0.819], ["Ge", 0.6402, 0.5874, 0.873], ["N", 0.2889, 0.8072, 0.6286], ["O", 0.6459, 0.4447, 0.7853], ["O", 0.3934, 0.3447, 0.7502], ["N", 0.5348, 0.9816, 0.8789], ["O", 0.1159, 0.6232, 0.9252], ["O", 0.1137, 0.3015, 0.9655], ["P", 0.9615, 0.6469, 0.7411], ["N", 0.0186, 0.5407, 0.9655], ["N", 0.6818, 0.8393, 0.9604], ["O", 0.6264, 0.1878, 0.9126], ["P", 0.5935, 0.8706, 0.6062], ["O", 0.4922, 0.3377, 0.6268], ["O", 0.7689, 0.2414, 0.6288], ["O", 0.5312, 0.3604, 0.9261], ["P", 0.179, 0.0118, 0.6034], ["P", 0.9723, 0.4813, 0.9354], ["Ge", 0.1266, 0.7871, 0.6432], ["P", 0.3743, 0.7877, 0.8156], ["O", 0.8641, 0.509, 0.7539], ["N", 0.6675, 0.0052, 0.7609], ["N", 0.4818, 0.9135, 0.59], ["O", 0.5762, 0.9994, 0.9636], ["O", 0.9569, 0.5196, 0.5902], ["N", 0.7025, 0.9827, 0.6253], ["O", 0.6809, 0.4266, 0.881], ["P", 0.6576, 0.0806, 0.8973], ["O", 0.4989, 0.7397, 0.6226], ["N", 0.2193, 0.6442, 0.6971], ["N", 0.2542, 0.538, 0.6481], ["N", 0.8448, 0.122, 0.962], ["O", 0.46, 0.4558, 0.8866], ["O", 0.0487, 0.1653, 0.9266], ["P", 0.0966, 0.6843, 0.6888], ["O", 0.4208, 0.2937, 0.7015], ["O", 0.7951, 0.1913, 0.8798], ["O", 0.4179, 0.4248, 0.5875], ["O", 0.4756, 0.7663, 0.7946], ["Ge", 0.8887, 0.7975, 0.783], ["N", 0.2291, 0.9167, 0.5888], ["P", 0.6616, 0.5371, 0.8084], ["O", 0.3531, 0.6015, 0.7354], ["Ge", 0.6739, 0.3388, 0.9307], ["O", 0.911, 0.7495, 0.75], ["N", 0.3337, 0.1815, 0.8002], ["O", 0.7516, 0.0897, 0.8069], ["Ge", 0.5441, 0.0414, 0.8466], ["O", 0.9678, 0.9766, 0.7899], ["O", 0.3158, 0.3689, 0.9274], ["Ge", 0.6166, 0.2669, 0.6183], ["P", 0.3883, 0.9502, 0.611], ["O", 0.2346, 0.4432, 0.6969], ["O", 0.5007, 0.586, 0.9711], ["O", 0.808, 0.3716, 0.8469], ["Ge", 0.203, 0.2058, 0.9489], ["O", 0.1377, 0.0441, 0.7521], ["N", 0.6561, 0.8296, 0.7246], ["O", 0.1141, 0.7037, 0.7549], ["O", 0.0822, 0.4534, 0.7363], ["Ge", 0.3117, 0.6541, 0.6214], ["P", 0.7061, 0.131, 0.7792], ["P", 0.6306, 0.6721, 0.9531], ["O", 0.7625, 0.4605, 0.6243], ["N", 0.472, 0.0876, 0.6262], ["Ge", 0.2639, 0.2192, 0.7722], ["O", 0.3055, 0.9331, 0.7704], ["P", 0.8715, 0.5715, 0.6062], ["P", 0.0885, 0.2016, 0.6072], ["N", 0.1051, 0.2325, 0.7723], ["P", 0.6129, 0.7603, 0.8021], ["O", 0.5461, 0.2124, 0.85], ["O", 0.3579, 0.7136, 0.84], ["O", 0.1817, 0.8141, 0.9623], ["N", 0.7114, 0.7981, 0.7756]]}, "definitions": "The barrier for holes is the channel's valence edge less the insulator's, and that for electrons is the insulator's conduction edge less the channel's. By our own rule, the glass's valence edge passes over one filled level for every 20 anions, which in oxides usually puts it 0.2 to 0.7 eV under the highest, and with nitrogen can put it further. Its conduction edge passes over up to as many empty levels that are spread over fewer than ten atoms.", "run_times": ["r²SCAN and HSE06 on the channel's crystal (4 atoms): 11 s on 16 vCPUs (Intel Xeon).", "melt, quench and vibrations of the glass with PET-MAD, 6 runs (113 atoms): 1,249 to 2,688 s each on 4 vCPUs (AMD EPYC, Intel Xeon).", "r²SCAN relaxation of the glass in the DFT code, 5 runs (113 atoms): 435 to 927 s each on 16 vCPUs (Intel Xeon).", "levels of the glass in the DFT code, once with HSE06 and twice with dielectric-dependent PBE0, 5 runs (113 atoms): 365 to 473 s each on 16 vCPUs (Intel Xeon).", "r²SCAN relaxation of the glass in the DFT code, with no result: 981 s on 16 vCPUs (Intel Xeon).", "melt and quench of the insulator on the channel with PET-MAD, 10 runs (298 atoms): 771 to 2,340 s each on 16 vCPUs (AMD EPYC, Intel Xeon).", "r²SCAN relaxation of the stack in the DFT code, 10 runs (388 atoms): 899 to 1,591 s each on 16 vCPUs (Intel Xeon)."]}